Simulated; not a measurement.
{"formula": "AgZnAl4", "space_group": "C2/m", "property": "plasma frequency and Fermi velocity", "method": {"name": "r²SCAN", "program": "The DFT code and BoltzTraP2 26.3.1", "known_error": "In our tests on 28 metals, its plasma frequencies missed the measured ones by 13% in the median and were mostly too high, most of all in the magnets Fe and FeSn, at 1.7 and 2.6 times the measured."}, "notes": ["BoltzTraP2 interpolated the bands from 5096 irreducible k-points. The sums over the Fermi surface are at 300 K, without spin–orbit coupling. The plasma frequency is Drude's, unscreened. All electrons are taken to have one mean free path λ, which isn't calculated. Correlations that make electrons heavier are left out."], "structure": {"cell": {"a": 14.451, "b": 2.862, "c": 4.898, "beta": 109.44}, "sites": [["Ag", "2a", 0, 0, 0], ["Zn", "2d", 0, 0.5, 0.5], ["Al", "4i", 0.1664, 0, 0.8331], ["Al", "4i", 0.3345, 0, 0.6628]], "relaxed_in": "r²SCAN", "starting_structure": "a calculated one from the Alexandria database"}, "values": {"plasma_frequency_eV": 8.96, "rms_fermi_velocity_1e5_m_per_s": 12.2, "resistivity_times_mean_free_path_1e-16_ohm_m2": 7.9, "lowest_plasma_frequency_eV": 8.59, "highest_plasma_frequency_eV": 9.55, "resistivity_times_mean_free_path_along_best_axis_1e-16_ohm_m2": 7.16, "resistivity_times_mean_free_path_along_worst_axis_1e-16_ohm_m2": 8.6}, "ground_state": {"method": "r²SCAN", "program": "dft", "energy_above_hull_meV_per_atom": 26, "magnetic_order": "none"}, "notes_on_the_results": {"notes": ["The plasma frequency is 9.55 eV at 4° from the normal to the bc plane, 8.72 along b and 8.59 at 4° from c, with a root mean square of 8.96. On their own k-mesh, these sums have 0.33 states per eV and atom at the Fermi level.", "The resistivity times λ is 7.16 × 10⁻¹⁶ Ω m² at 12° from the normal to the bc plane, 8.07 along b and 8.60 at 12° from c, with a harmonic mean of 7.90."]}, "run_times": {"this_property": ["r²SCAN single point with band energies (6 atoms, 480 k-points, bands at 221 k-points): 12 s on 4 vCPUs (AMD EPYC).", "r²SCAN single point with band energies, 7 runs (6 atoms, 480 k-points): from 5 s (bands at 320 k-points) to 13 s (bands at 2,548 k-points) on 16 vCPUs, summing to 62 s.", "BoltzTraP2, band interpolation and Boltzmann transport, 3 runs (6 atoms, 5 bands): from 6 s (221 irreducible k-points) to 17 s (1,662 irreducible k-points) on 4 vCPUs (AMD EPYC), summing to 31 s.", "BoltzTraP2, band interpolation and Boltzmann transport (6 atoms, 5 bands, 5,096 irreducible k-points): 66 s on 32 vCPUs (Intel Xeon).", "Together these used 55 vCPU-minutes."]}}